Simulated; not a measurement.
{"formula": "ScMgRh2", "space_group": "P4/mmm", "property": "electric field gradients and quadrupole couplings", "method": {"name": "r²SCAN", "program": "dft", "known_error": "In our tests on 74 crystals, 83 quadrupole couplings of various elements lay typically 10% from the measured ones, and within 25% four times in five, though small ones can be far off."}, "notes": ["The gradients are for atoms at rest. Vzz is the tensor's principal value of largest size. A coupling is the size of eQVzz/h, for the isotope's tabulated quadrupole moment Q (Stone, IAEA, INDC(NDS)-0833, 2021)."], "caution": "Some of these results are doubtful; see the notes after them.", "structure": {"cell": {"a": 3.163, "c": 6.239}, "sites": [["Sc", "1a", 0, 0, 0], ["Mg", "1b", 0, 0, 0.5], ["Rh", "2h", 0.5, 0.5, 0.2521]], "relaxed_in": "r²SCAN", "starting_structure": "a calculated one from the Open Quantum Materials Database"}, "values": {"sites": {"Sc": {"Vzz_1e21_V_per_m2": -0.13, "asymmetry": 0.0, "Vzz_axis": "along c", "isotope": "45Sc", "quadrupole_coupling_size_MHz": 0.698, "highest_NQR_line_MHz": 0.15}, "Mg": {"Vzz_1e21_V_per_m2": -0.01}, "Rh": {"Vzz_1e21_V_per_m2": 0.31, "asymmetry": 0.0}}}, "ground_state": {"method": "r²SCAN", "program": "dft", "energy_above_hull_meV_per_atom": 1, "magnetic_order": "none"}, "notes_on_the_results": {"notes": ["At Mg and Rh, a coarser mesh of k-points may change the gradient by up to a quarter, or by 0.04 × 10²¹ V/m² where it is small.", "At Mg the asymmetry comes out as 0.00, and 25Mg's coupling and highest NQR line as 0.048 and 0.014 MHz. Only Vzz is given as a value, and it shows only that the gradient is near zero, since in a metal so small a one may be mostly the k-mesh's noise."]}, "run_times": {"this_property": ["r²SCAN single point with electric field gradients (4 atoms, 16,250 k-points): 12 s on 16 vCPUs (AMD EPYC).", "r²SCAN single point with electric field gradients (4 atoms, 6,084 k-points): 19 s on 4 vCPUs (AMD EPYC).", "Together these used 4.5 vCPU-minutes."]}}